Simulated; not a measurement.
{"formula": "K3Ni2O4", "space_group": "P2_1/m", "property": "refractive index and optical absorption", "method": {"name": "r²SCAN+U by independent particles, moved to HSE06's gap, without excitons, local fields, phonons or spin–orbit coupling", "program": "dft", "known_error": "We have no test on magnets, and in our tests on 54 other crystals with direct gaps over 1.2 eV, it missed the refractive index measured below the gap by 3% on average."}, "notes": ["The onsets share the error of HSE06's gap. In our tests on 44 magnetic insulators of 3d metals, HSE06 missed the measured gap, mostly an edge of absorption, by 0.7 eV on average, and was usually too wide.", "Coordinates of k are in the reciprocal axes of the conventional cell.", "The remaining notes are on the crystal's structure and ground state.", "In our tests on oxides, the gap in r²SCAN with a U missed measured ones by 0.5 eV on average, and was about as often too wide as too narrow.", "r²SCAN+U can choose the wrong magnetic order, or give one to a crystal that really has none.", "With a U, an order of the d orbitals can distort a crystal far more than it really does."], "caution": "Some of these results are doubtful; see the notes after them.", "structure": {"cell": {"a": 5.386, "b": 10.525, "c": 5.472, "beta": 112.19}, "sites": [["K", "2e", 0.2924, 0.25, 0.7078], ["K", "4f", 0.3472, 0.5719, 0.6472], ["Ni", "2a", 0, 0, 0], ["Ni", "2e", 0.9381, 0.25, 0.0745], ["O", "4f", 0.1378, 0.1159, 0.2772], ["O", "4f", 0.2602, 0.616, 0.1337]], "relaxed_in": "r²SCAN+U (U = 2.4 eV on Ni)", "starting_structure": "a measured one from the Crystallography Open Database"}, "values": {"refractive_index_at_long_wavelengths": 1.93, "electronic_permittivity": 3.73, "refractive_index_at_589_nm": 2.18, "refractive_index_at_589_nm_by_polarisation": {"at 22° from c": 1.82, "at 44° from a": 1.98, "along b": 2.64}, "birefringence_at_long_wavelengths": 0.403, "birefringence_at_589_nm": 0.818, "abbe_number": null, "onset_of_direct_absorption_at_1_per_μm_eV": 2.29, "onset_above_band_gap_eV": 0.08, "onset_of_direct_absorption_at_10_per_μm_eV": 2.34, "direct_absorption_at_589_nm_per_μm": 0, "efficiency_of_an_ideal_solar_cell_0.5_μm_thick_by_direct_absorption_percent": 12.9}, "ground_state": {"method": "r²SCAN+U", "program": "dft", "energy_above_hull_meV_per_atom": 0, "magnetic_order": "ferromagnetic", "kind_of_order_is_decided_in_this_method": false}, "notes_on_the_results": {"notes": ["Every transition is moved up by 1.27 eV, which makes the least direct gap 2.29 eV, as in HSE06. The band gap in HSE06 is 2.21 eV, and without phonons nothing is absorbed between the two.", "The transition across r²SCAN+U's least direct gap, at a point near k = (0, 0.28, 0.48), is forbidden or nearly so: its Kane energy 2|p|²/m is under 0.01 eV. No transition at that point up to 3.0 eV higher has a mean Kane energy of 1 eV. But absorption is strong just above that gap, so the transition across the least direct gap doesn't describe the edge.", "Some polarisation reaches 1 per μm at 2.29 eV, but from 2.82 to 3.10 eV none does, and only at 3.38 eV do they all. The first polarisation lies along b and the last at 5° from c, 90° apart. In between, the strongest absorption falls back to 0.00 per μm, at 2.90 eV.", "Up to 9 eV, the mean ε₂, smoothed, has peaks of 2.7 at 2.4 eV, 1.0 at 3.4 eV, 1.5 at 4.3 eV and 6.0 at 5.8 eV.", "The mean index doesn't rise from 656 nm to 486, where it is 2.08 and 1.79, so it has no Abbe number.", "Sunlight (AM1.5G) offers 10.4 mA/cm² above the band gap of 2.21 eV, of which a film 500 nm thick on a mirror, with no reflection at its front, absorbs 7.4 by direct transitions. With only the radiative loss of a perfect absorber with that gap, a film's efficiency would be 12.9%. That is as uncertain as the absorption near the edge.", "The shift exceeds the gap that it corrects, so the strength of the absorption near the edge is uncertain. Where that absorption is strong, the index is uncertain too, even at long wavelengths. In a magnet one shift for all transitions is crude, and those within an ion's own shell, which colour many such crystals, are missing.", "A weaker band lies below the main absorption, and the onset at 1 per μm may be either's.", "The remaining notes are on the crystal's structure and ground state.", "The crystal's structure is within 0.1 Å of space group Cmcm.", "The crystal's relaxation began in space group Cmcm with 18 atoms in the primitive cell, and didn't keep that symmetry.", "The magnetic order is undecided, since the lowest states are too close to rank with confidence.", "The gap depends on the order: in r²SCAN+U and on the same k-points, another state, with opposed spins and no net moment, has a gap that is 0.06 eV wider."]}, "run_times": {"this_property": ["HSE06 single point with band energies (18 atoms, 24 k-points, bands at 6 k-points, spin-polarised): 95 s on 16 vCPUs (Intel Xeon).", "r²SCAN+U single point with independent-particle optics, 2 runs (18 atoms, 144 k-points, spin-polarised): 15 min (1 k-point for the optics, 45 empty bands) and 56 min (80 empty bands) on 4 vCPUs.", "Together these used 5.1 vCPU-hours."]}}